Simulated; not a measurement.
{"formula": "Y2IrGeSi", "space_group": "C2/m", "property": "plasma frequency and Fermi velocity", "method": {"name": "r²SCAN", "program": "The DFT code and BoltzTraP2 26.3.1", "known_error": "In our tests on 28 metals, its plasma frequencies missed the measured ones by 13% in the median and were mostly too high, most of all in the magnets Fe and FeSn, at 1.7 and 2.6 times the measured."}, "notes": ["BoltzTraP2 interpolated the bands from 850 irreducible k-points. The sums over the Fermi surface are at 300 K, without spin–orbit coupling. The plasma frequency is Drude's, unscreened. All electrons are taken to have one mean free path λ, which isn't calculated. Correlations that make electrons heavier are left out.", "These are the figures of the magnetic order that is given, and can change much with that order."], "caution": "The crystal's structure or ground state is in some doubt; see the notes after the results.", "values": {"plasma_frequency_eV": 2.3, "rms_fermi_velocity_1e5_m_per_s": 3.22, "resistivity_times_mean_free_path_1e-16_ohm_m2": 32.4, "lowest_plasma_frequency_eV": 1.99, "highest_plasma_frequency_eV": 2.45, "resistivity_times_mean_free_path_along_best_axis_1e-16_ohm_m2": 27.9, "resistivity_times_mean_free_path_along_worst_axis_1e-16_ohm_m2": 39.3, "spin_polarisation_of_current_percent": 24}, "structure": {"cell": {"a": 10.669, "b": 4.21, "c": 10.16, "beta": 118.86}, "sites": [["Y", "4i", 0.0053, 0, 0.1755], ["Y", "4i", 0.1838, 0, 0.6081], ["Ir", "4i", 0.2677, 0, 0.1173], ["Ge", "4i", 0.4856, 0, 0.6266], ["Si", "4i", 0.3552, 0, 0.9343]], "relaxed_in": "r²SCAN", "starting_structure": "a calculated one from the Open Quantum Materials Database"}, "ground_state": {"method": "r²SCAN", "program": "dft", "energy_above_hull_meV_per_atom": 25, "magnetic_order": "ferromagnetic"}, "notes_on_the_results": {"notes": ["The plasma frequency is 2.45 eV along b, 2.43 at 8° from the normal to the bc plane and 1.99 at 8° from c, with a root mean square of 2.30.", "The resistivity times λ is 27.9 × 10⁻¹⁶ Ω m² along b, 32.1 at 4° from the normal to the bc plane and 39.3 at 4° from c, with a harmonic mean of 32.4.", "The mean plasma frequency is 1.81 eV for the majority spin and 1.42 eV for the minority spin, which add in squares. In these sums the two spins have 0.22 and 0.17 states per eV and atom, with root-mean-square velocities of 3.38 and 2.99 × 10⁵ m/s. With one relaxation time, the current's spin polarisation is 24%, in favour of the majority spin.", "The remaining notes are on the crystal's structure and ground state.", "DFT often gives a metal weak moments that the real one lacks, so this one's may not be real."]}, "run_times": {"this_property": ["r²SCAN single point with band energies, 5 runs (10 atoms, 480 k-points, spin-polarised): from 32 s (bands at 124 k-points) to 58 s (bands at 850 k-points) on 16 vCPUs (AMD EPYC), summing to 3.7 min.", "BoltzTraP2, band interpolation and Boltzmann transport, 3 runs (10 atoms, 11 bands): from 5 s (124 irreducible k-points) to 10 s (850 irreducible k-points) on 4 vCPUs (AMD EPYC), summing to 21 s.", "Together these used 60 vCPU-minutes."]}}